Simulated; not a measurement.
{"formula": "SrAuZn", "space_group": "C2/m", "property": "plasma frequency and Fermi velocity", "method": {"name": "r²SCAN", "program": "The DFT code and BoltzTraP2 26.3.1", "known_error": "In our tests on 28 metals, its plasma frequencies missed the measured ones by 13% in the median and were mostly too high, most of all in the magnets Fe and FeSn, at 1.7 and 2.6 times the measured."}, "notes": ["BoltzTraP2 interpolated the bands from 2799 irreducible k-points. The sums over the Fermi surface are at 300 K, without spin–orbit coupling. The plasma frequency is Drude's, unscreened. All electrons are taken to have one mean free path λ, which isn't calculated. Correlations that make electrons heavier are left out."], "values": {"plasma_frequency_eV": 4.36, "rms_fermi_velocity_1e5_m_per_s": 5.89, "resistivity_times_mean_free_path_1e-16_ohm_m2": 17.0, "lowest_plasma_frequency_eV": 3.12, "highest_plasma_frequency_eV": 5.42, "resistivity_times_mean_free_path_along_best_axis_1e-16_ohm_m2": 12.3, "resistivity_times_mean_free_path_along_worst_axis_1e-16_ohm_m2": 26.7}, "structure": {"cell": {"a": 11.02, "b": 4.572, "c": 7.671, "beta": 132.07}, "sites": [["Sr", "4i", 0.0473, 0, 0.3034], ["Au", "4i", 0.3227, 0, 0.2672], ["Zn", "4i", 0.3361, 0, 0.8995]], "relaxed_in": "r²SCAN", "starting_structure": "a calculated one from the Alexandria database"}, "ground_state": {"method": "r²SCAN", "program": "dft", "energy_above_hull_meV_per_atom": 33, "magnetic_order": "none"}, "notes_on_the_results": {"notes": ["The plasma frequency is 5.42 eV along b, 4.22 normal to the bc plane and 3.12 along c, with a root mean square of 4.36. On their own k-mesh, these sums have 0.50 states per eV and atom at the Fermi level.", "The resistivity times λ is 12.3 × 10⁻¹⁶ Ω m² along b, 17.2 at 3° from the normal to the bc plane and 26.7 at 3° from c, with a harmonic mean of 17.0.", "The remaining notes are on the crystal's structure and ground state.", "The crystal lies 33 meV per atom above another structure of this formula, one from Alexandria in space group P-6m2."]}, "run_times": {"this_property": ["r²SCAN single point with band energies (6 atoms, 320 k-points, bands at 139 k-points): 27 s on 4 vCPUs (Intel Xeon).", "r²SCAN single point with band energies, 7 runs (6 atoms, 320 k-points): from 6 s to 20 s (both of those: bands at 320 k-points) on 16 vCPUs, summing to 86 s.", "BoltzTraP2, band interpolation and Boltzmann transport, 4 runs (6 atoms, 5 bands): from 9 s (384 irreducible k-points) to 41 s (2,799 irreducible k-points) on 4 vCPUs (AMD EPYC), summing to 69 s.", "Together these used 29 vCPU-minutes."]}}